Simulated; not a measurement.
{"formula": "Nb2Rh5Si", "space_group": "Pbam", "property": "optical response and colour of a metal", "method": {"name": "r²SCAN", "program": "dft", "known_error": "In our tests on 21 metals, its reflectance near 633 nm missed the measured one by 4 percentage points in the median, but by 19 to 28 in copper, TiN and AuAl₂, and in an earlier test by 38 in VN."}, "notes": ["The spectrum is that of independent particles, without local fields or spin–orbit coupling. The free electrons' damping isn't calculated, but taken as 0.1 eV. The transitions between bands are smeared by 0.1 eV, and their lifetimes, which would smooth peaks and dips, are left out.", "A reflectance is a flat surface's at normal incidence, and the colour is that of its mirror reflection in daylight. They and ε are means over polarisations. The film is free-standing and has that mean ε, and the sunlight is AM1.5G. The sphere is far smaller than the wavelength, and a value for a range is a mean over photon energy.", "The lowest plasmon is taken as the first energy at which ε₁ rises through zero with an ε₂ under 2, or under 5 if that zero is sharp. The strongest peak of energy loss can lie far higher. Over 8 eV ε₁ often grazes zero, so the plasmon can be many eV wide, and another zero could have counted. Its energy hasn't been tested against measurement."], "values": {"unscreened_plasma_energy_of_free_electrons_eV": 2.52, "least_unscreened_plasma_energy_over_polarisations_eV": 2.44, "polarisation_of_plasmon_and_onset": "none, as they are those of the mean ε", "lowest_plasmon_eV": 23.69, "interband_onset_eV": null, "reflectance_percent": {"450 nm": 57, "550 nm": 56, "633 nm": 55, "650 nm": 55}, "permittivity_at_633_nm": {"ε1": 18, "ε2": 29}, "interband_ε2": {"0.5 eV": 41, "0.75 eV": 36, "1 eV": 32, "1.25 eV": 32, "1.5 eV": 30, "2 eV": 29, "3 eV": 34, "5 eV": 11}, "colour_CIELAB": {"L*": 79, "a*": 0, "b*": -1, "C*": 1}, "sunlight_absorbed_by_an_opaque_piece_percent": 43, "daylight_through_a_10_nm_film_percent": 13, "width_of_hyperbolic_range_eV": 0.0, "absorption_of_a_small_sphere_in_water_um2_per_um3": {"400 to 700 nm": 6.6, "700 to 1350 nm": 3.1}, "mean_interband_ε2_from_800_to_2500_nm": 34}, "structure": {"cell": {"a": 5.45, "b": 10.625, "c": 3.974}, "sites": [["Nb", "4g", 0.1762, 0.142, 0], ["Rh", "2b", 0, 0, 0.5], ["Rh", "4g", 0.1814, 0.3973, 0], ["Rh", "4h", 0.0695, 0.7399, 0.5], ["Si", "2d", 0, 0.5, 0.5]], "relaxed_in": "r²SCAN", "starting_structure": "a calculated one from the Alexandria database"}, "ground_state": {"method": "r²SCAN", "program": "dft", "energy_above_hull_meV_per_atom": 45, "magnetic_order": "none"}, "notes_on_the_results": {"notes": ["The free electrons' plasma energy is 2.52 eV (2.6 along a, 2.5 along b and 2.4 along c). The mean ε₁ first rises through zero at 0.38 eV, but with an ε₂ of 51 that is too damped to count as a plasmon. The lowest zero that is sharp, or has little loss, is the plasmon at 23.69 eV.", "Up to 8 eV, the mean ε₂ of the transitions between bands has a local peak of 34 at 3.0 eV. It is already over 1 at 0.3 eV, the lowest energy that is looked at, so no onset is given. A clear window, in which it stays under 1 just above the plasmon, is looked for only where the plasmon lies under 5 eV.", "The absorption of a small sphere of it in water has no strong, clear peak between 0.5 and 5 eV, but rises to 44 μm² per μm³ by 5 eV. The sphere's plasmon needs ε₁ near −3.5 and a small ε₂.", "From 3.07 eV to 3.29 eV, ε₁ is negative for one polarisation and positive for another. But to count as hyperbolic it has to be larger in size than ε₂ in both, and no such range is 0.05 eV wide. Within that stretch it comes nearest at 3.21 eV, where ε is 1.4 + 31i along a, 1.7 + 34i along b and −1.8 + 34i along c."]}, "run_times": {"this_property": ["r²SCAN single point with independent-particle optics (16 atoms, 252 k-points, 126-point k-mesh for the optics, 259 bands, k·p interpolation between the k-points): 3.1 min on 4 vCPUs (Intel Xeon)."]}}